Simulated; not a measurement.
{"material": "amorphous Ge₂₃Sb₁₁Se₄₂S₂₄", "nominal_atomic_percent": {"Ge": 23.0, "S": 24.0, "Sb": 11.0, "Se": 42.0}, "how_its_cells_were_made": "A learned potential (a NEP) cooled 6 melts of about 99 atoms (starting temperature 1200 K) at 0.7 K/ps, under 0.3 GPa, and another, PET-MAD, annealed them. VASP, in r²SCAN+rVV10 without spin, then relaxed each glass's atoms and volume at 0 K. The melts were cooled under a load, which was chosen to bring six trial glasses near their measured densities. So fast a quench leaves more disorder than a real glass has, and the composition may really crystallise or unmix.", "cell": "Number 4 of 6. One cell's values scatter about the glass's.", "atoms_in_the_cell": {"Ge": 23, "S": 24, "Sb": 12, "Se": 42}, "structure": {"method": "A learned potential's quench, last relaxed in r²SCAN+rVV10 by our DFT code.", "cubic_cell_side_angstrom": 14.452, "positions_angstrom": {"Ge": [[2.84, 5.69, 7.29], [4.94, 2.79, 6.42], [13.56, 11.78, 4.03], [11.55, 6.2, 7.8], [6.58, 12.44, 9.5], [14.11, 1.03, 11.43], [13.3, 6.13, 2.81], [13.8, 0.96, 4.29], [3.42, 5.5, 11.17], [13.97, 4.15, 5.84], [7.85, 9.92, 1.35], [2.61, 12.85, 14.26], [5.61, 7.18, 1.55], [8.75, 6.2, 6.72], [2.03, 1.06, 1.83], [11.23, 6.95, 0.56], [12.56, 9.23, 9.29], [4.53, 10.58, 1.92], [7.65, 3.19, 5.18], [13.58, 9.62, 2.01], [1.22, 12.81, 10.98], [9.42, 2.55, 12.0], [10.18, 0.29, 4.92]], "S": [[12.94, 11.75, 1.88], [13.61, 5.36, 7.68], [4.19, 13.99, 7.53], [4.9, 4.85, 7.36], [11.07, 7.83, 12.97], [7.73, 5.44, 4.92], [0.51, 2.29, 2.91], [8.15, 12.98, 8.02], [7.19, 7.18, 7.97], [13.88, 9.57, 11.05], [2.54, 11.49, 1.57], [10.62, 4.41, 12.06], [0.93, 14.22, 0.35], [4.56, 13.75, 13.77], [7.17, 8.23, 2.74], [6.04, 5.58, 0.11], [13.49, 2.01, 6.25], [7.45, 3.37, 12.75], [11.73, 11.46, 5.24], [12.5, 4.58, 4.23], [11.48, 7.3, 9.74], [6.43, 11.68, 1.68], [2.16, 11.51, 12.53], [0.85, 6.5, 3.5]], "Sb": [[12.57, 12.46, 7.31], [5.2, 0.78, 1.22], [9.83, 13.81, 11.05], [9.84, 9.91, 12.51], [2.04, 7.87, 1.72], [1.35, 9.34, 9.49], [8.08, 6.39, 13.37], [5.19, 7.98, 5.04], [6.34, 3.98, 10.57], [6.97, 12.28, 5.93], [13.05, 4.2, 11.53], [8.13, 9.46, 8.25]], "Se": [[4.06, 3.27, 11.55], [0.33, 9.73, 4.06], [4.05, 10.18, 4.21], [13.38, 13.21, 11.51], [4.21, 6.28, 3.23], [11.75, 8.1, 2.72], [1.94, 0.6, 10.91], [2.94, 7.91, 6.54], [1.76, 6.43, 12.61], [8.17, 10.0, 5.68], [14.11, 9.02, 7.52], [4.9, 14.11, 9.67], [1.67, 11.86, 8.89], [12.99, 2.28, 9.78], [9.73, 2.56, 4.34], [5.57, 2.8, 4.11], [11.85, 0.24, 3.17], [13.92, 2.49, 13.28], [9.94, 10.61, 1.73], [0.06, 8.73, 0.11], [3.12, 1.41, 7.13], [10.92, 0.07, 7.16], [12.89, 5.24, 0.67], [7.58, 12.55, 11.65], [3.65, 14.36, 3.11], [3.42, 2.62, 0.76], [8.35, 13.52, 4.09], [9.22, 5.9, 1.14], [9.89, 4.51, 7.95], [2.31, 5.68, 0.31], [1.77, 5.61, 9.43], [1.92, 4.16, 5.7], [9.01, 1.55, 9.91], [5.54, 6.5, 10.89], [7.08, 2.21, 7.26], [10.59, 7.62, 6.17], [4.49, 8.85, 0.26], [10.14, 0.69, 13.27], [0.59, 13.45, 4.84], [5.69, 10.35, 8.86], [11.03, 11.0, 8.89], [7.53, 9.13, 13.42]]}}, "density": {"method": "The volume that VASP's r²SCAN+rVV10 gave after the learned potential's quench.", "known_error": "It was about 4% under the measured density in 32 chalcogenide glasses and films.", "g_per_cm3": 3.97}, "thermal_conductivity": {"method": "Calculated by the harmonic theory of Allen and Feldman, in r²SCAN+rVV10 without spin, by our plane-wave PAW DFT code. That relaxed the cell's atoms again at its volume, to 0.003 eV/Å, and found its force constants by perturbation theory, at 300 eV and Γ. They were interpolated to 4×4×4 wavevectors, with the long-ranged forces of the Born charges. A mode's diffusivity sums its couplings to the others by the heat flux, and we gave that sum's delta function a Gaussian's standard deviation of 0.46 meV, which is four spacings of the lower half of the modes. The modes have Bose–Einstein statistics, and the structure is frozen at every temperature. Anharmonicity, the long free paths of sound waves, any electrons' heat and a film's interfaces are left out.", "known_error": "It usually reads low, and it failed its check on changes. For about 35 chalcogenide glasses and films at room temperature, it gave a median of about 0.75 of the measured value, and 0.6 to 1.15 for eight in ten. Most bulk selenides read about 0.7, as did Ge₂Sb₂Te₅, the best-measured film, while one laboratory's films and two Te-rich glasses mostly read high. It followed the changes among bulk Ge–Ga–Se glasses, but among like tellurides it did worse than assuming none. Other temperatures are unchecked, and many such glasses soften or crystallise below 600 K.", "at_300_k_w_per_m_k": 0.14, "along_x_y_and_z_at_300_k_w_per_m_k": [0.157, 0.156, 0.109], "by_temperature_w_per_m_k": {"100 K": 0.123, "150 K": 0.132, "200 K": 0.137, "250 K": 0.139, "300 K": 0.14, "400 K": 0.142, "500 K": 0.143, "600 K": 0.143}}, "dielectric_response": {"method": "Perturbation theory in r²SCAN+rVV10 by our DFT code, on one shifted k-point, with the ions' part from the harmonic modes at Γ. One soft mode can dominate that part in a cell.", "known_error": "These weren't checked against measurements, and defect levels in a quenched cell's gap can inflate them. In 99 chalcogenide cells the electronic constant was a median 6% above that of a method in VASP, and the static one 9%.", "electronic_dielectric_constant": 6.51, "static_dielectric_constant": 9.87, "mean_born_charges_e": {"Ge": 2.61, "S": -1.56, "Sb": 2.37, "Se": -1.21}}, "run_times": ["r²SCAN+rVV10 relaxation, perturbation theory with a field and Allen–Feldman sums in our DFT code (101 atoms): 929 s on 16 vCPUs (AMD EPYC)."]}